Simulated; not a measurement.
{"formula": "Gd4GaSbS9", "space_group": "Aea2", "property": "a lanthanide's 4f levels, the gap with them, and whether a valence holds", "method": {"name": "r²SCAN+U on the 4f shell, starting from the crystal as relaxed in r²SCAN", "program": "our DFT code", "settings": {"U": 5, "valence": 3}, "run_in": "r²SCAN+U, with Gd³⁺ and U = 5 eV", "in_general": "The crystal is recalculated, unmoved, with U on the 4f electrons, their spins usually parallel, without spin–orbit coupling or multiplets. Gaps are mostly too narrow: at U = 5 eV, EuO gets 0.3 eV in its measured cell, against 0.9 measured (Steeneken, arXiv:1203.6771), and less if relaxed without U. Trivalent ions' 4f levels lie too low against anions' states (empty ones by 1.5–2.5 eV in four oxides), widening Ce³⁺'s gaps. Our DFT code or VASP gives the states and their weights on the 4f shell, and our own scripts steer the shell to its valence and read the levels from those weights.", "caveats": ["This method tends to put a trivalent ion's 4f levels too low against an anion's states. At U = 5 eV, measured gaps put that error at 1.5 to 2.5 eV for the empty levels of four oxides. Filled levels seem at least as far off, and the error may be different beside other anions.", "The U of 5 eV was chosen here among published values, partly by the measured gaps of the lanthanides' sesquioxides, which may have included this crystal."]}, "values": {"band_gap_with_the_4f_electrons_by_r²SCAN+U_in_eV": 2.39, "position_of_the_highest_filled_4f_level_by_r²SCAN+U_in_eV": -6.8, "position_of_the_lowest_empty_4f_level_by_r²SCAN+U_in_eV": 4.8, "whether_the_4f_shell_keeps_its_valence_in_r²SCAN+U": true}, "structure": {"cell": {"a": 13.603, "b": 13.979, "c": 14.227}, "sites": [["Gd", "8b", 0.0995, 0.1719, 0], ["Gd", "8b", 0.1041, 0.1102, 0.4509], ["Gd", "8b", 0.185, 0.1661, 0.718], ["Gd", "8b", 0.1878, 0.3906, 0.4909], ["Ga", "8b", 0.0909, 0.3951, 0.227], ["Sb", "8b", 0.1141, 0.4213, 0.7633], ["S", "4a", 0, 0, 0.0069], ["S", "4a", 0, 0, 0.6359], ["S", "8b", 0.011, 0.1925, 0.8198], ["S", "8b", 0.0697, 0.2536, 0.5747], ["S", "8b", 0.0812, 0.0936, 0.2543], ["S", "8b", 0.0997, 0.4097, 0.935], ["S", "8b", 0.1882, 0.3019, 0.1324], ["S", "8b", 0.1977, 0.4865, 0.3143], ["S", "8b", 0.2451, 0.2326, 0.3861], ["S", "8b", 0.247, 0.0581, 0.0702]], "relaxed_in": "r²SCAN", "starting_structure": "a measured one from the Crystallography Open Database"}, "notes_on_the_results": {"notes": ["4f levels: our DFT code calculated the crystal again in r²SCAN+U, with U − J = 5 eV on Gd's 4f electrons, which are in the valence, without spin–orbit coupling and without moving an atom. It started Gd as Gd³⁺, 4f⁷, with all 4f spins parallel.", "The shell keeps that count. Its empty orbitals take 0.03 electrons more, by mixing with the neighbours' states.", "The highest filled 4f level is centred 6.8 eV below the top of the filled states that are less than half 4f, and the lowest empty one 4.8 eV above that top. This method tends to put a trivalent ion's 4f levels too low against an anion's states. At U = 5 eV, measured gaps put that error at 1.5 to 2.5 eV for the empty levels of four oxides. Filled levels seem at least as far off, and the error may be different beside other anions.", "Band gap with the 4f electrons: 2.39 eV, from states that are 0% 4f to states that are 0% 4f.", "The spin moment on Gd is 7.01 μB, and the net spin moment 28.00 μB per formula unit."]}, "run_times": {"this_calculation": ["Our DFT code, r²SCAN+U ground state and band edges (60 atoms, 4 k-points, spin-polarised): 82 min on 32 vCPUs (Intel Xeon)."]}}